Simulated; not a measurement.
{"material": "amorphous SiO₂/largely crystalline HfO₂ with an oxide layer of 75% Pr and 25% Sr", "family": "dipole layers between amorphous silica and largely crystalline hafnia", "design": {"dopant": "Sr", "codopant": "Pr", "share": 75}, "added_cations_1e14_per_cm2": {"Pr": 5.44, "Sr": 1.81}, "method": "Learned potentials made this structure. NEP89 quenched the two films, and PET-MAD relaxed them, and then, with every mass set to 25 u, melted the middle of the stack at 5000 K, held it at 3200 K for 4.5 ps, cooled it to 1400 K in 9 ps and then to 100 K, and relaxed it. r²SCAN in our DFT code at 500 eV (PAW, Γ point, dipole correction) then relaxed it for up to 12 steps, towards 0.12 eV/Å. Atoms tagged 0 stayed where the potentials put them, and those tagged 2 moved as one body. The undoped stacks' and crystalline oxides' values were calculated beforehand in our DFT code, with the same PAW files. A threshold shift is the vacuum step of a blank, which is the same stack with a layer of HfO₂, less this stack's. The learned potential is poor for open 4f shells, so it melted La in place of Pr, and only the DFT relaxation tells the two apart. There Pr is trivalent, with its 4f electrons held in the core, so their levels are left out of the gap.", "check_against_measurements": "This method missed its check: for six elements, differences between mean shifts were 0.32 V off, where 0.25 was allowed and predicting no change gives 0.44. That supports a large change's direction, and not its size. The other quantities are unchecked. No measured shift was compared for Pr. Measured with Sr alone, in other stacks: the most negative of five caps of unknown dose (Kirsch et al., Applied Physics Letters, 2008), whose shifts were 0.25 to 0.6 V in size (Sivasubramani et al., VLSI Symposium 2007).", "limits": "There is no silicon channel, gate metal or fixed charge, and the layer was put at the interface by hand. The potentials have no explicit long-range electrostatics. PET-MAD's energies favour large dipoles more than r²SCAN's do, so it probably exaggerates differences between layers. The slab's free faces can set its gap. The melt's height is fixed by an assumed volume for each oxide, which the added thickness mostly repeats.", "note": "This is one small glass. Its step scatters from glass to glass by 0.6 to 1.2 V, depending on the layer, so only the mean of many is a prediction. A state's shares are as our DFT code divides it among the atoms, and another division would give other shares.", "caution": "Some of these results are doubtful; see the notes after them.", "zero_of_the_shifts": "The blank only adds HfO₂ to HfO₂, which should shift nothing, yet its vacuum step lies 0.26 ± 0.05 V from that of the stack with no layer, for an unknown cause. So the zero of these shifts is unsure by about that much, and those from the blank were mostly more negative than the measured ones.", "threshold_shift_of_all_cells_V": {"mean": -0.801, "standard_error": 0.067, "cells": 128, "mean_from_the_stack_with_no_layer": -0.536}, "r2SCAN": {"vacuum_step_hafnia_less_silica_eV": 0.382, "slab_gap_eV": 3.335, "highest_filled_state_shares": {"O": 0.94, "Si": 0.0, "Hf": 0.02, "Pr": 0.04, "Sr": 0.0}, "lowest_empty_state_shares": {"O": 0.63, "Si": 0.35, "Hf": 0.0, "Pr": 0.01, "Sr": 0.0}, "threshold_shift_V": -1.906, "largest_force_left_eV_per_angstrom": 0.358, "dopants": {"Pr": {"effective_coordination_number": 5.3, "oxygen_bond_angstrom": 2.405, "share_of_its_oxygens_on_Si": 0.44, "share_of_its_oxygens_on_Hf": 0.56}, "Sr": {"effective_coordination_number": 5.37, "oxygen_bond_angstrom": 2.532, "share_of_its_oxygens_on_Si": 0.46, "share_of_its_oxygens_on_Hf": 0.46}}, "Si_O_Si_bridges": 43, "oxygens_on_one_Si": 10, "O_O_bonds": 0}, "structure_from_the_learned_potentials": {"cell_angstrom": [10.5, 10.5, 29.0], "elements": "O Si Si O O O Si O O O O Si O Si Si O Si Si O O O Si Si O O O O O O O O O Si O O O Si Si O O O Si O O O O Si O Si O Si O O O O Si O O Si Si O O Si Si O O Si O Si O O O Hf O O Hf O O Hf O O O Hf Hf Hf O O Hf O O Hf O O Hf O O O Hf O O O O O O Hf Hf O O O O O O O O O O O Hf Hf O O O O O O Hf Hf O O Hf O O Hf Hf Hf O O O O Hf O Hf Hf Hf Pr Pr O O O Sr O O Pr O O O Pr O Sr O Pr O Pr", "tags": "1101111001111010111110111011011110010100000000110000011001111100100100001221221122211221221112221111111221112112122212211121221222112222211112211111111111111111111", "positions_angstrom": [[2.42, 1.32, 11.898], [1.745, 8.072, 9.224], [0.545, 3.571, 8.644], [4.368, 7.393, 11.778], [1.444, 3.978, 10.007], [7.148, 0.489, 9.655], [2.971, 4.425, 13.909], [4.433, 6.752, 5.057], [5.133, 9.379, 5.553], [1.062, 1.827, 8.62], [4.857, 5.508, 9.308], [4.22, 1.754, 14.619], [2.92, 2.829, 14.48], [8.955, 9.348, 6.693], [8.393, 8.854, 12.87], [5.259, 4.156, 5.113], [0.985, 4.324, 11.543], [9.809, 6.944, 10.736], [2.127, 5.275, 14.983], [4.686, 1.146, 10.311], [9.566, 3.842, 9.782], [8.358, 6.497, 7.947], [4.146, 8.729, 10.958], [4.815, 1.7, 13.048], [5.147, 2.4, 15.757], [4.256, 7.725, 7.494], [8.865, 6.485, 9.476], [2.41, 4.587, 12.362], [6.817, 6.023, 7.87], [9.654, 9.025, 13.864], [0.223, 5.843, 11.523], [6.975, 8.576, 13.543], [5.586, 0.15, 9.354], [9.848, 2.943, 7.669], [9.446, 10.3, 7.907], [2.751, 8.954, 10.117], [4.066, 5.213, 5.491], [3.954, 0.988, 11.819], [5.896, 3.523, 7.523], [5.955, 1.586, 5.597], [10.474, 4.151, 5.38], [6.244, 3.152, 5.977], [1.408, 8.662, 7.73], [2.59, 8.597, 5.489], [10.284, 9.016, 5.768], [8.441, 7.936, 7.267], [8.255, 3.823, 10.709], [9.663, 0.933, 10.133], [6.064, 0.06, 6.211], [7.864, 3.404, 5.79], [1.165, 8.214, 6.197], [2.559, 4.74, 5.043], [1.379, 4.453, 7.546], [8.857, 7.709, 11.771], [4.199, 9.874, 12.132], [1.242, 4.994, 5.994], [0.971, 6.608, 6.026], [2.488, 6.624, 9.049], [8.185, 0.836, 10.836], [10.182, 1.045, 8.637], [5.304, 9.127, 9.862], [6.894, 4.052, 9.794], [9.262, 3.897, 6.455], [3.867, 6.323, 8.284], [9.478, 5.574, 14.993], [5.434, 0.229, 7.711], [4.122, 8.143, 5.896], [0.359, 7.975, 10.027], [6.134, 4.733, 8.584], [9.126, 5.378, 7.097], [7.634, 10.082, 6.054], [3.843, 5.244, 7.09], [2.045, 0.034, 19.732], [5.604, 7.702, 22.14], [5.603, 10.426, 21.947], [2.23, 9.684, 16.182], [9.104, 7.702, 22.139], [7.356, 5.216, 23.902], [1.938, 5.125, 19.805], [7.376, 1.203, 20.304], [9.106, 10.425, 21.947], [0.353, 2.775, 23.952], [9.104, 3.923, 23.528], [9.08, 10.432, 19.775], [5.811, 10.399, 19.773], [3.853, 5.216, 23.902], [9.102, 2.451, 22.139], [0.396, 2.514, 18.558], [3.853, 8.024, 23.954], [7.354, 2.774, 23.957], [7.378, 7.821, 18.689], [9.056, 8.987, 18.258], [0.282, 3.848, 20.136], [9.105, 9.172, 23.53], [0.354, 8.024, 23.953], [0.355, 10.467, 23.904], [0.373, 9.248, 19.972], [5.646, 4.945, 19.776], [9.285, 1.236, 18.166], [8.311, 10.282, 12.011], [5.356, 8.468, 19.098], [7.283, 6.4, 20.186], [2.326, 8.643, 14.409], [0.353, 5.217, 23.902], [2.105, 3.922, 23.528], [9.126, 4.979, 19.802], [5.188, 5.896, 18.02], [9.469, 3.99, 17.899], [7.354, 10.465, 23.904], [4.505, 4.91, 13.968], [2.446, 9.005, 18.452], [9.106, 5.176, 21.944], [1.725, 1.018, 18.032], [2.105, 10.425, 21.947], [5.605, 5.176, 21.946], [5.605, 2.451, 22.141], [3.907, 0.705, 20.216], [5.605, 3.923, 23.529], [7.354, 6.587, 22.428], [0.638, 8.321, 16.565], [5.029, 3.383, 18.752], [0.374, 1.256, 20.274], [2.105, 2.451, 22.139], [9.209, 6.498, 18.413], [3.854, 2.775, 23.954], [3.854, 1.336, 22.43], [8.478, 5.572, 16.637], [7.355, 8.024, 23.956], [2.103, 5.176, 21.945], [2.104, 9.172, 23.529], [3.959, 8.183, 16.414], [0.918, 0.401, 15.448], [0.353, 6.586, 22.427], [5.605, 9.173, 23.53], [0.353, 1.336, 22.429], [2.104, 7.703, 22.137], [3.854, 10.466, 23.905], [7.487, 9.201, 20.189], [9.123, 1.624, 14.473], [0.395, 7.845, 18.556], [0.389, 6.429, 20.273], [7.353, 1.337, 22.43], [3.854, 6.587, 22.428], [3.883, 7.458, 18.218], [7.132, 2.417, 17.817], [0.698, 7.086, 14.418], [7.952, 2.334, 11.401], [6.405, 0.276, 17.951], [7.433, 3.95, 19.66], [5.383, 5.258, 11.816], [2.025, 6.449, 18.256], [0.098, 3.337, 12.467], [4.71, 8.47, 14.223], [3.805, 6.042, 20.252], [3.784, 0.253, 15.077], [7.356, 7.229, 16.756], [3.942, 4.092, 16.818], [7.955, 4.815, 11.928], [9.139, 10.138, 16.059], [2.114, 3.726, 18.348], [0.557, 1.0, 13.338], [7.301, 4.135, 16.103], [8.442, 3.584, 13.959]]}, "structure_after_r2SCAN": {"cell_angstrom": [10.5, 10.5, 29.0], "elements": "O Si Si O O O Si O O O O Si O Si Si O Si Si O O O Si Si O O O O O O O O O Si O O O Si Si O O O Si O O O O Si O Si O Si O O O O Si O O Si Si O O Si Si O O Si O Si O O O Hf O O Hf O O Hf O O O Hf Hf Hf O O Hf O O Hf O O Hf O O O Hf O O O O O O Hf Hf O O O O O O O O O O O Hf Hf O O O O O O Hf Hf O O Hf O O Hf Hf Hf O O O O Hf O Hf Hf Hf Pr Pr O O O Sr O O Pr O O O Pr O Sr O Pr O Pr", "tags": "1101111001111010111110111011011110010100000000110000011001111100100100001221221122211221221112221111111221112112122212211121221222112222211112211111111111111111111", "positions_angstrom": [[2.5, 1.775, 11.742], [1.798, 8.137, 9.216], [0.545, 3.571, 8.644], [4.357, 7.796, 11.833], [1.51, 3.996, 9.951], [7.203, 0.755, 9.547], [3.377, 4.843, 13.666], [4.433, 6.752, 5.057], [5.133, 9.379, 5.553], [1.072, 1.823, 8.612], [4.883, 5.543, 9.311], [4.643, 2.214, 14.345], [3.4, 3.328, 14.417], [8.955, 9.348, 6.693], [8.488, 8.912, 12.728], [5.259, 4.156, 5.113], [1.192, 4.432, 11.49], [9.911, 6.979, 10.677], [2.637, 5.825, 14.703], [4.711, 1.436, 10.08], [9.643, 3.871, 9.716], [8.358, 6.497, 7.947], [4.144, 9.047, 10.894], [5.005, 2.076, 12.729], [5.804, 2.824, 15.249], [4.256, 7.725, 7.494], [8.946, 6.506, 9.436], [2.616, 4.804, 12.216], [6.817, 6.023, 7.87], [9.813, 9.278, 13.583], [0.374, 5.919, 11.411], [7.115, 8.403, 13.369], [5.646, 0.353, 9.307], [9.848, 2.943, 7.669], [9.446, 10.3, 7.907], [2.791, 9.13, 9.992], [4.066, 5.213, 5.491], [4.012, 1.406, 11.6], [5.896, 3.523, 7.523], [5.955, 1.586, 5.597], [10.474, 4.151, 5.38], [6.244, 3.152, 5.977], [1.408, 8.662, 7.73], [2.59, 8.597, 5.489], [10.284, 9.016, 5.768], [8.441, 7.936, 7.267], [8.354, 3.881, 10.654], [9.707, 0.898, 10.154], [6.064, 0.06, 6.211], [7.864, 3.404, 5.79], [1.165, 8.214, 6.197], [2.559, 4.74, 5.043], [1.379, 4.453, 7.546], [8.899, 7.761, 11.635], [4.186, 10.294, 11.94], [1.242, 4.994, 5.994], [0.971, 6.608, 6.026], [2.519, 6.681, 9.08], [8.2, 0.932, 10.802], [10.207, 1.025, 8.644], [5.397, 9.351, 9.887], [6.98, 4.138, 9.782], [9.262, 3.897, 6.455], [3.867, 6.323, 8.284], [9.883, 5.952, 14.679], [5.434, 0.229, 7.711], [4.122, 8.143, 5.896], [0.424, 8.084, 10.035], [6.134, 4.733, 8.584], [9.126, 5.378, 7.097], [7.634, 10.082, 6.054], [3.843, 5.244, 7.09], [2.694, 0.514, 19.39], [6.272, 8.201, 21.757], [6.271, 10.924, 21.564], [2.559, 10.299, 15.958], [9.772, 8.201, 21.756], [8.024, 5.715, 23.518], [2.622, 5.553, 19.389], [8.023, 1.711, 19.912], [9.774, 10.924, 21.564], [1.021, 3.274, 23.568], [9.772, 4.422, 23.145], [9.731, 10.907, 19.428], [6.447, 10.916, 19.394], [4.521, 5.715, 23.519], [9.77, 2.95, 21.756], [1.07, 2.988, 18.107], [4.521, 8.523, 23.571], [8.022, 3.273, 23.574], [7.929, 8.329, 18.39], [9.677, 9.417, 18.016], [0.958, 4.311, 19.684], [9.773, 9.671, 23.147], [1.023, 8.523, 23.57], [1.023, 10.966, 23.521], [1.016, 9.742, 19.67], [6.319, 5.443, 19.42], [9.958, 1.686, 17.838], [8.096, 10.299, 11.889], [5.931, 9.027, 18.71], [7.93, 6.896, 19.839], [2.516, 9.364, 14.06], [1.021, 5.716, 23.519], [2.773, 4.421, 23.145], [9.801, 5.44, 19.436], [5.957, 6.486, 17.69], [10.04, 4.4, 17.488], [8.022, 10.964, 23.521], [4.941, 5.273, 13.633], [3.047, 9.452, 18.164], [9.774, 5.675, 21.561], [2.369, 1.41, 17.601], [2.773, 10.924, 21.564], [6.273, 5.675, 21.562], [6.273, 2.95, 21.758], [4.553, 1.224, 19.838], [6.273, 4.422, 23.146], [8.022, 7.086, 22.045], [1.17, 8.744, 16.302], [5.742, 3.893, 18.368], [1.078, 1.765, 19.871], [2.773, 2.95, 21.756], [9.82, 6.928, 18.038], [4.522, 3.274, 23.571], [4.522, 1.835, 22.047], [8.939, 6.099, 16.322], [8.023, 8.523, 23.572], [2.771, 5.675, 21.562], [2.772, 9.671, 23.146], [4.344, 8.508, 16.048], [1.152, 0.9, 15.289], [1.021, 7.085, 22.044], [6.273, 9.672, 23.147], [1.021, 1.835, 22.046], [2.772, 8.202, 21.754], [4.522, 10.965, 23.522], [8.079, 9.699, 19.861], [9.245, 1.814, 14.276], [0.991, 8.292, 18.289], [1.034, 6.873, 19.908], [8.021, 1.836, 22.047], [4.522, 7.086, 22.044], [4.464, 7.93, 17.881], [7.885, 2.908, 17.589], [1.158, 7.544, 14.295], [8.084, 2.427, 11.396], [7.156, 0.698, 17.566], [8.102, 4.441, 19.381], [6.115, 6.17, 11.801], [2.641, 6.908, 17.914], [0.293, 3.484, 12.444], [4.925, 9.07, 13.958], [4.465, 6.525, 19.844], [4.196, 0.754, 14.912], [8.056, 7.889, 16.393], [4.855, 4.635, 16.346], [8.224, 4.946, 11.828], [9.282, 10.454, 15.852], [2.827, 4.185, 17.919], [0.681, 1.127, 13.131], [7.633, 4.695, 15.939], [8.755, 3.876, 13.862]]}, "notes_on_the_results": {"known_limit": "Where our DFT code holds a lanthanide's 4f shell in the core, it uses pslibrary's PAW files with an added f projector. That projector was set by agreement with VASP, so a repeat in VASP isn't wholly independent. "}, "run_times": ["melt and quench of 2 cells with the learned potential PET-MAD, 64 runs (163 atoms): 2,326 to 5,967 s each on 4 vCPUs (AMD EPYC, Intel Xeon).", "r²SCAN relaxation in our DFT code, 128 runs (163 atoms): 181 to 1,067 s each on 16 vCPUs (AMD EPYC, Intel Xeon).", "HSE06 single point in our DFT code, 4 runs (163 atoms): 485 to 1,467 s each on 16 vCPUs (AMD EPYC, Intel Xeon)."]}